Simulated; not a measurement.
{"formula": "SrCa2Te3", "space_group": "Immm", "property": "point defect", "of": {"defect": "Te vacancy", "site": ["Te", "4j", 0.5, 0, 0.1738]}, "method": {"name": "r²SCAN+rVV10 supercell at one k-point, searched from several starting structures in PBEsol, corrected for its size, and set against HSE06's band edges", "program": "VASP 6.6.1, with our DFT code for the band edges and the permittivity, and pydefect 0.10.1 for the correction", "known_error": "Seven anion vacancies' levels were 0.6 eV from measured ones on average; formation energies were 0.5 eV off for Schottky and Frenkel pairs, nearly all in halides, and a like calculation of neutral oxygen vacancies was 0.8 eV off."}, "notes": ["The remaining notes are on the crystal's structure and ground state.", "The gap in r²SCAN+rVV10 is typically 20 to 30% too narrow, by our tests.", "With spin–orbit coupling a gap in r²SCAN+rVV10 is usually too narrow, so it needn't be nearer the real one than the gap without."], "caution": "Some of these results are doubtful; see the notes after them.", "structure": {"cell": {"a": 4.561, "b": 6.472, "c": 13.688}, "sites": [["Sr", "2a", 0, 0, 0], ["Ca", "4i", 0, 0, 0.3345], ["Te", "2d", 0.5, 0, 0.5], ["Te", "4j", 0.5, 0, 0.1738]], "relaxed_in": "r²SCAN+rVV10", "starting_structure": "a calculated one from the Alexandria database"}, "values": {"host_band_gap_eV": 2.33, "stable_charges": [2, 1, 0], "further_charges_may_be_stable": true, "transition_levels": [{"charges": "+2/+1", "above_valence_band_eV": 1.09, "below_conduction_band_eV": 1.24}, {"charges": "+1/0", "above_valence_band_eV": 2.0, "below_conduction_band_eV": 0.33}], "formation_energy_with_fermi_level_at_valence_band_top_eV": {"+2": -2.24, "+1": -1.15, "0": 0.84}, "formation_energy_with_fermi_level_in_mid_gap_eV": 0.01, "growth_for_these_energies": {"favours_the_defect": "most", "chemical_potentials_from_elements_at_0_K_eV": {"Te": -3.85}, "in_equilibrium_with": ["the phases into which the crystal would decompose, in its place", "elemental Ca", "solid CaTe from the Materials Project"]}, "opposite_growth": {"chemical_potentials_from_elements_at_0_K_eV": {"Te": 0.0}, "in_equilibrium_with": ["the phases into which the crystal would decompose, in its place", "elemental Te"], "adds_to_formation_energy_eV": 3.85}, "unpaired_electrons": {"+2": 0, "+1": 1, "0": 0}, "capture_of_a_carrier": {"charge_before": 2, "captures": "electron", "zero_phonon_line_eV": 1.24, "relaxation_energy_eV": 0.43, "mean_phonon_energy_meV": 17, "huang_rhys_factor": 24.8, "classical_barrier_to_nonradiative_capture_eV": 0.38, "emission_peak_if_radiative_eV": 0.81, "emission_width_at_300_K_eV": 0.36}}, "ground_state": {"method": "r²SCAN+rVV10", "program": "our DFT code", "energy_above_hull_meV_per_atom": 11, "magnetic_order": "none"}, "notes_on_the_results": {"notes": ["Charges from +2 to 0 were calculated, in a supercell of 48 atoms whose images lie 11.2 Å apart. There, at one mean-value k-point, away from Γ, VASP relaxed eight defect structures with PBEsol, and then, with r²SCAN+rVV10, the best at each charge that the defect held. A relaxation stops, often at its first step in the second functional, once it is predicted to gain under 4 meV more in the first or 8 meV in the second, and that gain is counted. One that runs out of steps may have up to 50 meV left. The size correction (after Kumagai and Oba) uses a static permittivity of 11.0 to 11.6 by axis. Of two sites it is on the one that is lowest at a charge of +2, by 0.10 eV in PBEsol. Its other charges were started only there, and on another site its levels may differ.", "Aligned by the mean electrostatic potential, HSE06's valence-band top lies 0.24 eV below r²SCAN+rVV10's, and its conduction-band bottom 0.16 eV above r²SCAN+rVV10's, whose gap is 1.92 eV with the supercell's settings. These values leave out spin–orbit coupling, which narrows the ground state's gap by 0.27 eV. Unless it is said below, a deep level stays put while those edges move, so its depth changes by that edge's shift.", "At a charge of +2, its 4 nearest Ca (at first 3.17 to 3.24 Å away) move about 0.25 Å outwards, and its 2 nearest Sr (at first 3.30 Å away) move about 0.2 Å outwards. At a charge of +1, with one unpaired electron and 56% of the atoms' spin on four Ca and two Sr, its 4 nearest Ca (at first 3.17 to 3.24 Å away) move about 0.1 Å outwards, and its 2 nearest Sr (at first 3.30 Å away) move by under 0.05 Å on average. At a charge of 0, its 4 nearest Ca (at first 3.17 to 3.24 Å away) move about 0.05 Å inwards, and its 2 nearest Sr (at first 3.30 Å away) move about 0.1 Å inwards.", "These energies put the crystal 11 meV per atom above its competing phases of other formulas, which is within the functional's error, so it is taken as level with them, which narrows the chemical potentials' range or fixes them.", "At a charge of +2 the defect can capture an electron from the conduction-band bottom, which frees 1.24 eV. The atoms then move, by 4.1 amu^½ Å in mass-weighted distance, and give 0.43 eV to phonons, so the emission peaks at 0.81 eV. Of that relaxation, 0.14 eV is the correction for the cell's size, mostly for the ions' polarisation beyond it. The motion and its forces are only those within the cell. By the forces that set off that motion, the phonons' mean energy is 17 meV, and so the Huang–Rhys factor is 25. That makes the band 0.20 eV wide at half its height in the cold, and 0.36 eV at 300 K. The two states' parabolas cross 0.38 eV up, which is the classical barrier to capture without light. Any error in HSE06's gap passes into these energies. Stiff modes rule the phonons' mean energy, so the Huang–Rhys factor is a lower bound. In our tests in GaN, this method's emission peaks were 0.15 to 0.9 eV too low.", "No run was made at a negative charge, since the search stops where PBEsol shows no level of the defect's own for more electrons, so such a state isn't ruled out.", "With the Fermi level less than 1.15 eV above the valence-band top its energy is below zero, so it would form until it had pushed the Fermi level back."]}, "run_times": {"this_property": ["Our DFT code, r²SCAN single point, 2 runs (6 atoms): 6 s (48 k-points) and 11 s (192 k-points) on 4 vCPUs (AMD EPYC).", "Our DFT code, r²SCAN single point with band energies, 3 runs (6 atoms, 48 k-points): from 11 s (bands at 18 k-points) to 15 s (bands at 38 k-points) on 4 vCPUs (AMD EPYC), summing to 39 s.", "Our DFT code, HSE06 single point with band energies (6 atoms, 48 k-points, bands at 2 k-points): 47 s on 16 vCPUs (Intel Xeon).", "Our DFT code, r²SCAN single point with band energies (6 atoms, 135 k-points, bands at 4 k-points): 7 s on 4 vCPUs (Intel Xeon).", "Our DFT code, r²SCAN DFPT Γ-point phonons, permittivity and Born charges with their ground state (6 atoms, 72 k-points, further k-points of its own for the field's response): 32 s on 16 vCPUs (Intel Xeon).", "pydefect, finite-size charge corrections, 9 runs: 2 to 3 s each on 4 vCPUs (AMD EPYC), summing to 22 s.", "Its runs, timed or not, include those on the perfect crystal, and any on an element, but not those behind its hull of competing phases."]}}